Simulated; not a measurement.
{"formula": "CoNiPdPt", "space_group": "I-4m2", "property": "optical response and colour of a metal", "method": {"name": "r²SCAN", "program": "dft", "known_error": "In our tests on 21 metals, its reflectance near 633 nm missed the measured one by 4 percentage points in the median, but by 19 to 28 in copper, TiN and AuAl₂, and in an earlier test by 38 in VN."}, "notes": ["The spectrum is that of independent particles, without local fields or spin–orbit coupling. The free electrons' damping isn't calculated, but taken as 0.1 eV. The transitions between bands are smeared by 0.1 eV, and their lifetimes, which would smooth peaks and dips, are left out.", "A reflectance is a flat surface's at normal incidence, and the colour is that of its mirror reflection in daylight. They and ε are means over polarisations. The film is free-standing and has that mean ε, and the sunlight is AM1.5G. The sphere is far smaller than the wavelength, and a value for a range is a mean over photon energy. The dip is the lowest clear local minimum from 390 to 750 nm, and its place is only rough.", "These are the figures of the magnetic order that is given, and can change much with that order. The plasma energy and colour can be far off if the moments are false.", "The lowest plasmon is taken as the first energy at which ε₁ rises through zero with an ε₂ under 2, or under 5 if that zero is sharp.", "The remaining notes are on the crystal's structure and ground state.", "r²SCAN puts the magnetic metals Cr, Fe and Co too low in energy beside many of their compounds, so one that has been made can seem unstable, most of all where that element is among its competing phases.", "r²SCAN can give a metal moments that are too large, or that the real one lacks, and can choose the wrong order."], "values": {"unscreened_plasma_energy_of_free_electrons_eV": 5.99, "least_unscreened_plasma_energy_over_polarisations_eV": 5.87, "polarisation_of_plasmon_and_onset": "none, as they are those of the mean ε", "lowest_plasmon_eV": null, "interband_onset_eV": null, "reflectance_percent": {"450 nm": 68, "550 nm": 70, "633 nm": 68, "650 nm": 68}, "permittivity_at_633_nm": {"ε1": -12, "ε2": 32}, "dip_in_reflectance": {"wavelength_nm": 700, "reflectance_percent": 66}, "interband_ε2": {"0.5 eV": 80, "0.75 eV": 37, "1 eV": 37, "1.25 eV": 37, "1.5 eV": 33, "2 eV": 30, "3 eV": 11, "5 eV": 5.3}, "plasmonic_quality_−ε1/ε2_at_633_nm": 0.39, "colour_CIELAB": {"L*": 87, "a*": -1, "b*": 2, "C*": 2}, "sunlight_absorbed_by_an_opaque_piece_percent": 29, "daylight_through_a_10_nm_film_percent": 16, "width_of_hyperbolic_range_eV": 0.0, "absorption_of_a_small_sphere_in_water_um2_per_um3": {"400 to 700 nm": 13, "700 to 1350 nm": 3.6}, "mean_interband_ε2_from_800_to_2500_nm": 40}, "structure": {"cell": {"a": 3.893, "c": 6.981}, "sites": [["Co", "2a", 0, 0, 0], ["Ni", "2b", 0, 0, 0.5], ["Pd", "2c", 0, 0.5, 0.25], ["Pt", "2d", 0, 0.5, 0.75]], "relaxed_in": "r²SCAN", "starting_structure": "a calculated one from the Alexandria database"}, "ground_state": {"method": "r²SCAN", "program": "dft", "energy_above_hull_meV_per_atom": 25, "magnetic_order": "ferromagnetic"}, "notes_on_the_results": {"notes": ["The free electrons' plasma energy is 5.99 eV (5.9 across c and 6.2 along c). The mean ε₁ first rises through zero at 7.88 eV, but with an ε₂ of 2.9 that is too damped to count as a plasmon. With such a loss a zero counts only if its width is under a fifth of its energy, and this one's width is 3.77 eV. The mean ε has no plasmon up to 24 eV.", "The mean ε₂ of the transitions between bands is already over 1 at 0.3 eV, the lowest energy that is looked at, so no onset is given.", "At 633 nm, depending on the polarisation, it reflects 69% across c and 66% along c, a contrast of 3 points.", "The absorption of a small sphere of it in water has no strong, clear peak between 0.5 and 5 eV, but rises to 100 μm² per μm³ by 5 eV. The sphere's plasmon needs ε₁ near −3.5 and a small ε₂.", "From 7.54 eV to 8 eV, the highest that is looked at, ε₁ is negative for one polarisation and positive for another. But to count as hyperbolic it has to be larger in size than ε₂ in both, and no such range is 0.05 eV wide. Within that stretch it comes nearest at 7.82 eV, where ε is −0.30 + 2.9i across c and 0.31 + 3.0i along c."]}, "run_times": {"this_property": ["r²SCAN single point with independent-particle optics (4 atoms, 3,888 k-points, 972-point k-mesh for the optics, 77 bands, k·p interpolation between the k-points, spin-polarised): 2.8 min on 4 vCPUs (AMD EPYC)."]}}